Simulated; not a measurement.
{"formula": "KAgTeCl6", "space_group": "P312", "property": "effective masses", "method": {"name": "r²SCAN+rVV10 without spin–orbit coupling or phonons, as the bare bands' conductivity masses, averaged over each edge's carriers at 300 K", "program": "The DFT code and BoltzTraP2 26.3.1", "known_error": "We have no test on bands as narrow as its holes', whose masses depend strongly on the functional, and whose real carriers often hop as small polarons, while in our tests the electrons' masses of 12 semiconductors were 8% off HSE06's."}, "notes": ["A carrier's mass is the harmonic mean over directions.", "The distance to the next band is the least at one k-point, among the states within 0.1 eV of the edge.", "Spin–orbit coupling on its heavy atoms can change the masses markedly.", "Coordinates of k are in the reciprocal axes of the conventional cell.", "The remaining notes are on the crystal's structure and ground state.", "r²SCAN+rVV10 puts Cu's and Ag's filled d levels too high, so such a compound's gap is typically 1 to 2 eV too narrow, and can close.", "With spin–orbit coupling a gap in r²SCAN+rVV10 is usually too narrow, so it needn't be nearer the real one than the gap without."], "structure": {"cell": {"a": 6.923, "c": 6.423}, "sites": [["K", "1a", 0, 0, 0], ["Ag", "1d", "1/3", "2/3", 0.5], ["Te", "1f", "2/3", "1/3", 0.5], ["Cl", "6l", 0.378, 0.019, 0.7295]], "relaxed_in": "r²SCAN+rVV10", "starting_structure": "a calculated one from the Alexandria database"}, "values": {"electron_mass_mₑ": 2.0, "electron_masses_by_direction_mₑ": {"in the ab plane": 2.6, "along c": 1.3}, "electron_density_of_states_mass_mₑ": 3.5, "effective_density_of_conduction_states_at_300_K_per_cm3": 1.7e+20, "conduction_bottom_at": "near k = (0.33, 0.33, 0.22)", "distance_to_the_next_conduction_band_eV": 0.1, "hole_mass_mₑ": 8.0, "hole_masses_by_direction_mₑ": {"in the ab plane": 7.8, "along c": 8.4}, "hole_density_of_states_mass_mₑ": 11, "effective_density_of_valence_states_at_300_K_per_cm3": 9.2e+20, "valence_top_at": "near k = (0, 0, 0.41)", "distance_to_the_next_valence_band_eV": 0.0}, "ground_state": {"method": "r²SCAN+rVV10", "program": "dft", "energy_above_hull_meV_per_atom": 40, "magnetic_order": "none"}, "notes_on_the_results": {"notes": ["The remaining notes are on the crystal's structure and ground state.", "The crystal's relaxation began in space group P1 with 9 atoms in the primitive cell, and ended within 0.03 Å of the higher symmetry of space group P312."]}, "run_times": {"this_property": ["r²SCAN+rVV10 single point with band energies, 5 runs (9 atoms, 48 k-points): from 15 s (bands at 110 k-points) to 41 s (bands at 320 k-points) on 16 vCPUs (Intel Xeon), summing to 2.1 min.", "r²SCAN+rVV10 single point with band energies (9 atoms, 48 k-points, bands at 2 k-points): 44 s on 4 vCPUs (Intel Xeon).", "BoltzTraP2, band interpolation and Boltzmann transport (9 atoms, 6 bands, 619 irreducible k-points): 13 s on 4 vCPUs (AMD EPYC).", "Together these used 37 vCPU-minutes."]}}